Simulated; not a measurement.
{"formula": "MoNi2Pt9", "space_group": "P4/mmm", "property": "orbital make-up of the electronic states", "method": {"name": "r²SCAN, with Löwdin's projections of the states", "program": "our DFT code", "known_error": "In our tests on 61 crystals, our DFT code and VASP agreed within 0.05 eV on a centre and 1 point on a share nine times in ten, but another choice of orbitals often changes a share by 10 to 60% of itself, and typically moves a centre by 0.1 eV, or by 0.3 for an early metal's d and 0.7 for a metal's p."}, "notes": ["Our DFT code projects the states on free atoms' orbitals, made orthogonal by Löwdin's method, and our own script averages over energy, so counts and shares are approximate.", "A shell's centre is the mean energy of the middle 80% of its filled states, over all its element's atoms, and its marks are the means around their 10% and 90% points. Its count includes its share of the bonds, so a formally empty shell has one too.", "Energies are from the Fermi level, and states are counted down to −12 eV, or −17 for Mo 4d. A shell may have gaps between its marks, so its centre is a mean and needn't be a level. Weight in a distant band can pull a mark far out, and the centre too.", "Densities of states are of both spins, and are converged to about 5%, except beside narrow peaks and in dips. Those at the Fermi level are averaged over about 0.1 eV, so beside a steep edge they take in its tail.", "The rest of the states lies in shells that aren't named, such as most elements' outer s, or in no orbital, as between the atoms. Most metals' empty p shells aren't projected on, so their neighbours' counts and shares take in part of that weight.", "These states are calculated without spin–orbit coupling, which would split Pt 5d.", "The remaining notes are on the crystal's structure and ground state.", "r²SCAN can give a metal moments that are too large, or that the real one lacks, and can choose the wrong order."], "caution": "The crystal's structure or ground state is in some doubt; see the notes after the results.", "values": {"filled_shells": {"Mo 4d": {"electrons_per_atom": 5.1, "centre_eV": -3.57, "lower_mark_eV": -6.8, "upper_mark_eV": -0.4}, "Ni 3d": {"electrons_per_atom": 8.6, "centre_eV": -2.33, "lower_mark_eV": -4.5, "upper_mark_eV": -0.7}, "Pt 5d": {"electrons_per_atom": 8.9, "centre_eV": -3.74, "lower_mark_eV": -6.3, "upper_mark_eV": -1.0}}, "states_at_the_fermi_level_per_eV_per_atom": 0.95, "mean_states_per_eV_per_atom_in_ranges_from_the_fermi_level": {"−1.5 to 0 eV": 1.11, "−0.3 to 0 eV": 1.03, "0 to 0.3 eV": 0.96, "0 to 1.5 eV": 0.74}, "shares_at_the_fermi_level_percent": {"Pt 5d": 62, "Ni 3d": 19, "Mo 4d": 12, "the rest": 6}, "states_at_the_fermi_level_per_eV_per_atom_of_its_element": {"Mo 4d": 1.38, "Ni 3d": 1.09, "Pt 5d": 0.78}}, "structure": {"cell": {"a": 3.889, "c": 11.646}, "sites": [["Mo", "1a", 0, 0, 0], ["Ni", "2g", 0, 0, 0.3397], ["Pt", "1c", 0.5, 0.5, 0], ["Pt", "2e", 0, 0.5, 0.5], ["Pt", "2h", 0.5, 0.5, 0.3345], ["Pt", "4i", 0, 0.5, 0.1672]], "relaxed_in": "r²SCAN", "starting_structure": "a calculated one from the Alexandria database"}, "ground_state": {"method": "r²SCAN", "program": "our DFT code", "energy_above_hull_meV_per_atom": 30, "magnetic_order": "ferromagnetic", "kind_of_order_is_decided_in_this_method": false}, "notes_on_the_results": {"notes": ["Within 1.5 eV of the Fermi level the density of states, per eV and atom and averaged over about 0.1 eV, is highest (1.41) at −1.20 eV. Within 1.5 eV of the Fermi level it is lowest (0.41) at the upper end of that range.", "The remaining notes are on the crystal's structure and ground state.", "A distortion to a lower symmetry shifts atoms by up to 0.03 Å, which is averaged out in the structure that is given."]}, "run_times": {"this_property": ["Our DFT code, r²SCAN single point with density of states (48 atoms, 84 k-points, 432-point k-mesh for the density of states, spin-polarised): 47 min on 32 vCPUs (AMD EPYC)."]}}